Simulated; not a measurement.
{"formula": "YPd3Cu8", "space_group": "P3m1", "property": "optical response and colour of a metal", "method": {"name": "r²SCAN", "program": "dft", "known_error": "In our tests on 21 metals, its reflectance near 633 nm missed the measured one by 4 percentage points in the median, but by 19 to 28 in copper, TiN and AuAl₂, and in an earlier test by 38 in VN."}, "notes": ["The spectrum is that of independent particles, without local fields or spin–orbit coupling. The free electrons' damping isn't calculated, but taken as 0.1 eV. The transitions between bands are smeared by 0.1 eV, and their lifetimes, which would smooth peaks and dips, are left out.", "A reflectance is a flat surface's at normal incidence, and the colour is that of its mirror reflection in daylight. They and ε are means over polarisations. The film is free-standing and has that mean ε, and the sunlight is AM1.5G. The sphere is far smaller than the wavelength, and a value for a range is a mean over photon energy.", "r²SCAN puts the filled d bands of Cu too high, so any transitions from them begin too low, in a true metal by some tenths of an eV.", "The lowest plasmon is taken as the first energy at which ε₁ rises through zero with an ε₂ under 2, or under 5 if that zero is sharp. The strongest peak of energy loss can lie far higher. Over 8 eV ε₁ often grazes zero, so the plasmon can be many eV wide, and another zero could have counted. Its energy hasn't been tested against measurement."], "values": {"unscreened_plasma_energy_of_free_electrons_eV": 3.98, "least_unscreened_plasma_energy_over_polarisations_eV": 3.49, "polarisation_of_plasmon_and_onset": "across c", "lowest_plasmon_eV": 8.34, "interband_onset_eV": null, "reflectance_percent": {"450 nm": 53, "550 nm": 60, "633 nm": 64, "650 nm": 64}, "permittivity_at_633_nm": {"ε1": -9.0, "ε2": 22}, "interband_ε2": {"0.5 eV": 121, "0.75 eV": 49, "1 eV": 32, "1.25 eV": 29, "1.5 eV": 25, "2 eV": 21, "3 eV": 13, "5 eV": 6.0}, "plasmonic_quality_−ε1/ε2_at_633_nm": 0.41, "colour_CIELAB": {"L*": 82, "a*": 1, "b*": 7, "C*": 7}, "sunlight_absorbed_by_an_opaque_piece_percent": 36, "daylight_through_a_10_nm_film_percent": 25, "width_of_hyperbolic_range_eV": 0.0, "absorption_of_a_small_sphere_in_water_um2_per_um3": {"400 to 700 nm": 17, "700 to 1350 nm": 5.0}, "mean_interband_ε2_from_800_to_2500_nm": 43}, "structure": {"cell": {"a": 4.867, "c": 7.905}, "sites": [["Y", "1a", 0, 0, 0], ["Pd", "1a", 0, 0, 0.3755], ["Pd", "1b", "1/3", "2/3", 0.4989], ["Pd", "1b", "1/3", "2/3", 0.862], ["Cu", "1c", "2/3", "1/3", 0.4318], ["Cu", "1c", "2/3", "1/3", 0.9318], ["Cu", "3d", 0.4965, 0.5035, 0.1936], ["Cu", "3d", 0.8353, 0.1647, 0.6744]], "relaxed_in": "r²SCAN", "starting_structure": "a calculated one from the Alexandria database"}, "ground_state": {"method": "r²SCAN", "program": "dft", "energy_above_hull_meV_per_atom": 93, "magnetic_order": "none"}, "notes_on_the_results": {"notes": ["The free electrons' plasma energy is 3.98 eV (4.2 across c and 3.5 along c). The plasmon is given for light polarised across c, where the crystal conducts best. With the transitions between bands, the lowest plasmon lies at 8.34 eV, where that polarisation's ε₁ rises through zero and ε₂, with the free electrons' part, is 2.0.", "For light polarised across c, the ε₂ of the transitions between bands is already over 1 at 0.3 eV, the lowest energy that is looked at, so no onset is given. A clear window, in which it stays under 1 just above the plasmon, is looked for only where the plasmon lies under 5 eV.", "The absorption of a small sphere of it in water has no strong, clear peak between 0.5 and 5 eV, but rises to 86 μm² per μm³ by 5 eV. The sphere's plasmon needs ε₁ near −3.5 and a small ε₂."]}, "run_times": {"this_property": ["r²SCAN single point with independent-particle optics (12 atoms, 450 k-points, 181 bands, k·p interpolation between the k-points): 3.9 min on 4 vCPUs (Intel Xeon)."]}}